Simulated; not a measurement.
{"formula": "Mn5V(PO4)6", "space_group": "P1", "property": "band gap", "method": {"name": "HSE06, without phonons or spin–orbit coupling", "program": "dft", "known_error": "In our tests on 44 magnetic insulators of 3d metals, HSE06 missed the measured gap, mostly an edge of absorption, by 0.7 eV on average, and was usually too wide."}, "notes": ["The least direct gap is taken within one spin.", "HSE06 can hold up moments and open a false gap in a compound that is really a metal, as many with one d electron or a mixed valence are.", "Coordinates of k are in the reciprocal axes of the conventional cell.", "The remaining notes are on the crystal's structure and ground state.", "r²SCAN+U can choose the wrong magnetic order, or give one to a crystal that really has none.", "With a U, an order of the d orbitals can distort a crystal far more than it really does."], "caution": "The crystal's structure or ground state is in some doubt; see the notes after the results.", "values": {"band_gap_eV": 2.1, "gap_type": "between opposite spins", "valence_top_at": "zone-boundary point k = (0, 0.5, 0)", "conduction_bottom_at": "zone-boundary point k = (0, 0, 0.5)", "least_direct_gap_eV": 2.19, "least_direct_gap_at": "Γ", "sizes_of_the_largest_moments_within_atomic_spheres_μB": {"Mn": 4.24, "V": 0.8}}, "structure": {"cell": {"a": 8.344, "b": 8.432, "c": 8.528, "alpha": 60.42, "beta": 61.22, "gamma": 89.98}, "sites": [["Mn", "1a", 0, 0, 0], ["Mn", "1a", 0.0672, 0.3502, 0.2964], ["Mn", "1a", 0.499, 0.4976, 0.007], ["Mn", "1a", 0.5671, 0.8534, 0.2906], ["Mn", "1a", 0.6382, 0.2082, 0.5865], ["V", "1a", 0.1356, 0.7133, 0.58], ["P", "1a", 0.3169, 0.8088, 0.0894], ["P", "1a", 0.3201, 0.3941, 0.7932], ["P", "1a", 0.3241, 0.1108, 0.4925], ["P", "1a", 0.8039, 0.8875, 0.515], ["P", "1a", 0.8161, 0.3139, 0.7968], ["P", "1a", 0.8294, 0.6107, 0.0716], ["O", "1a", 0.0038, 0.6839, 0.8446], ["O", "1a", 0.131, 0.8409, 0.1078], ["O", "1a", 0.1379, 0.2308, 0.9246], ["O", "1a", 0.1414, 0.0678, 0.6919], ["O", "1a", 0.3082, 0.6114, 0.1139], ["O", "1a", 0.3138, 0.4157, 0.9671], ["O", "1a", 0.3167, 0.7757, 0.2864], ["O", "1a", 0.3184, 0.2772, 0.3], ["O", "1a", 0.3214, 0.5897, 0.6274], ["O", "1a", 0.3301, 0.9416, 0.4635], ["O", "1a", 0.4981, 0.9658, 0.891], ["O", "1a", 0.5032, 0.3656, 0.6585], ["O", "1a", 0.5087, 0.1601, 0.4757], ["O", "1a", 0.6319, 0.3514, 0.9176], ["O", "1a", 0.6317, 0.7289, 0.7382], ["O", "1a", 0.6396, 0.5404, 0.1043], ["O", "1a", 0.7768, 0.9009, 0.3459], ["O", "1a", 0.8049, 0.1201, 0.9724], ["O", "1a", 0.8085, 0.7777, 0.102], ["O", "1a", 0.8267, 0.083, 0.4896], ["O", "1a", 0.8318, 0.3031, 0.6147], ["O", "1a", 0.8608, 0.4529, 0.235], ["O", "1a", 0.9958, 0.8506, 0.4787], ["O", "1a", 0.9972, 0.4723, 0.6831]], "relaxed_in": "r²SCAN+U (U = 1.7 eV on Mn and 1 eV on V)", "starting_structure": "a calculated one from the Materials Project"}, "ground_state": {"method": "r²SCAN+U", "program": "dft", "energy_above_hull_meV_per_atom": 41, "band_gap_eV": 0.87, "magnetic_order": "ferrimagnetic"}, "notes_on_the_results": {"notes": ["The valence top is in the minority spin, and the conduction bottom in the other.", "The remaining notes are on the crystal's structure and ground state.", "The crystal's relaxation began in space group R3 with 36 atoms in the primitive cell, and didn't keep that symmetry."]}, "run_times": {"this_property": ["HSE06 single point with band energies (36 atoms, 3×3×3 k-mesh, bands at 9 k-points, spin-polarised): 2.5 min on 32 vCPUs (AMD EPYC)."]}}